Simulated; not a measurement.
{"material": "amorphous Si₁O₀.₄₄N₁.₀₄ on Si", "family": "amorphous insulators on silicon, germanium and other cubic channels", "design": {"channel": "Si", "host": "Si", "guest": null, "share": 0.4, "nitrogen": 0.7}, "what": "one periodic stack of amorphous Si₁O₀.₄₄N₁.₀₄ and Si(001), with two interfaces", "formula": "N70O29Si147", "method": "A stack is periodic, with two abrupt interfaces on Si(001), and has no native oxide, interlayer, hydrogen or fixed charge. The insulator has just enough extra anions to take the electrons of the faces' cut bonds. The insulator was melted and quenched between the faces by the learned potential PET-MAD, with every mass set to 25 u, under restraints that keep the channel whole, its back bonds free of anions, the anions apart and the film unpolarised. Then r²SCAN relaxed it for up to about eight steps at one k-point, with the channel's inner planes held, and lined up the two sides by the potentials at their atoms. The insulator's edges are medians over 5 cells of the glass alone, which PET-MAD quenched and r²SCAN relaxed. They are from PBE0 with 1/ε∞ of exact exchange, in one snapshot of PET-MAD's zero-point and 300 K vibrations. The channel's edges are HSE06's at r²SCAN's lattice, with the valence edge raised as spin–orbit coupling raises r²SCAN's. The code is our DFT code, but for the channel's lattice and spin–orbit shift and the glass's ε∞, which are VASP's.", "check_against_measurements": {"summary": "This method failed its check, against internal photoemission from one group on 12 channels and photoemission from seven groups on silicon. Between channels, a change in the insulator's conduction edge over the channel's valence edge was 0.68 eV off (root mean square), where 0.5 was allowed and predicting no change gives 0.70. A change of insulator was 0.69 eV off for electrons, against 0.64, and 0.87 for holes, against 0.92. Without silica, both were about twice as far off as predicting no change. Against internal photoemission, the conduction edges of insulators other than silica lay 0.5 eV too low on silicon, on average, and 0.5 eV too high on germanium. Barriers for holes were 0.7 eV too high on average, and Al₂O₃'s and HfO₂'s on silicon 0.9 to 2.3 eV too high. Nine of the alloy channels weren't compared, SiGe among them. The channel's gap, which the barrier for electrons subtracts, is unchecked, as are the density, the permittivity and the bonds.", "properties": {}}, "caveats": ["The potential feels no long-range field, and it sets where the ions near the interface end up, and so the interface's dipole. Melting eight pairs again in r²SCAN moved their mean barriers by up to 0.7 eV, and the standard errors leave that out.", "A stack has a gap if r²SCAN gives it over 0.3 eV at its one k-point. The others are averaged in, and the mean is unsound if they are the majority.", "By our own rule, a cell is partly crystallised if its cations' strongest Bragg peak is over half a perfect crystal's. Glassy ones have 0.15 to 0.4 of it, and some lie between.", "The hybrid's gaps of these glasses can miss those of real films by about 2 eV either way. Silica's is 9.9 eV against a measured 8.9 (Afanas'ev and Stesmans, 2000)."], "against_photoemission": "This very pair wasn't compared. In the check's Si₀.₅₇Hf₀.₄₃O₁.₂₆N₀.₄₉ on Si, the insulator's conduction edge over the channel's valence edge is 0.38 eV above one group's measured value, and the barrier for holes is 0.60 eV above one group's measured value. Nitrogen moves the valence edge, and this design may miss by another amount.", "this_stack": {"electron_barrier_ev": null, "hole_barrier_ev": null, "r2scan_gap_at_one_k_point_ev": 0.141}, "mean_of_all_stacks": {"electron_barrier_ev": null, "hole_barrier_ev": null, "percent_with_a_gap": 20.0}, "partly_crystallised": false, "strongest_bragg_peak_of_the_cations": 0.274, "mean_atom_of_the_channel_faces": {"bonds_to_insulator_anions": 1.875, "bonds_to_insulator_cations": 0.438, "bonds_along_the_face": 0.0, "share_with_under_four_bonds": 0.188}, "largest_force_left_ev_angstrom": 0.049, "quench_ps": 13.8, "structure_from_learned_potential": {"lattice_angstrom": [[10.88, 0.0, 0.0], [0.0, 10.88, 0.0], [0.0, 0.0, 31.888]], "sites_fractional": [["Si", 0.0342, 0.0384, 0.4291], ["Si", 0.2393, 0.2513, 0.4166], ["Si", 0.9842, 0.4983, 0.4247], ["Si", 0.2766, 0.7755, 0.4267], ["Si", 0.4813, 0.9706, 0.4253], ["Si", 0.7745, 0.2917, 0.4321], ["Si", 0.5359, 0.5234, 0.4264], ["Si", 0.7461, 0.7385, 0.425], ["Si", 0.1224, 0.3895, 0.3799], ["Si", 0.3776, 0.1197, 0.3821], ["Si", 0.1303, 0.8844, 0.386], ["Si", 0.3814, 0.628, 0.3849], ["Si", 0.6317, 0.3762, 0.3834], ["Si", 0.8751, 0.1353, 0.3892], ["Si", 0.6289, 0.8748, 0.3826], ["Si", 0.8788, 0.6323, 0.38], ["Si", 0.9986, 0.2516, 0.3418], ["Si", 0.2503, 0.0009, 0.3399], ["Si", 0.0074, 0.7585, 0.3416], ["Si", 0.2554, 0.5085, 0.3407], ["Si", 0.5034, 0.2503, 0.3418], ["Si", 0.7543, 0.0072, 0.3434], ["Si", 0.5028, 0.7503, 0.3406], ["Si", 0.7524, 0.5021, 0.3401], ["Si", 0.125, 0.125, 0.2985], ["Si", 0.375, 0.375, 0.2985], ["Si", 0.125, 0.625, 0.2985], ["Si", 0.375, 0.875, 0.2985], ["Si", 0.625, 0.125, 0.2985], ["Si", 0.875, 0.375, 0.2985], ["Si", 0.625, 0.625, 0.2985], ["Si", 0.875, 0.875, 0.2985], ["Si", 0.0, 0.0, 0.2559], ["Si", 0.25, 0.25, 0.2559], ["Si", 0.0, 0.5, 0.2559], ["Si", 0.25, 0.75, 0.2559], ["Si", 0.5, 0.0, 0.2559], ["Si", 0.75, 0.25, 0.2559], ["Si", 0.5, 0.5, 0.2559], ["Si", 0.75, 0.75, 0.2559], ["Si", 0.125, 0.375, 0.2132], ["Si", 0.375, 0.125, 0.2132], ["Si", 0.125, 0.875, 0.2132], ["Si", 0.375, 0.625, 0.2132], ["Si", 0.625, 0.375, 0.2132], ["Si", 0.875, 0.125, 0.2132], ["Si", 0.625, 0.875, 0.2132], ["Si", 0.875, 0.625, 0.2132], ["Si", 0.0, 0.25, 0.1706], ["Si", 0.25, 0.0, 0.1706], ["Si", 0.0, 0.75, 0.1706], ["Si", 0.25, 0.5, 0.1706], ["Si", 0.5, 0.25, 0.1706], ["Si", 0.75, 0.0, 0.1706], ["Si", 0.5, 0.75, 0.1706], ["Si", 0.75, 0.5, 0.1706], ["Si", 0.125, 0.125, 0.1279], ["Si", 0.375, 0.375, 0.1279], ["Si", 0.125, 0.625, 0.1279], ["Si", 0.375, 0.875, 0.1279], ["Si", 0.625, 0.125, 0.1279], ["Si", 0.875, 0.375, 0.1279], ["Si", 0.625, 0.625, 0.1279], ["Si", 0.875, 0.875, 0.1279], ["Si", 0.9994, 0.0077, 0.0842], ["Si", 0.2539, 0.2424, 0.0843], ["Si", 0.9995, 0.5033, 0.0871], ["Si", 0.2508, 0.7458, 0.0853], ["Si", 0.5058, 0.9935, 0.0829], ["Si", 0.7548, 0.2484, 0.0835], ["Si", 0.5072, 0.5024, 0.082], ["Si", 0.7357, 0.757, 0.0865], ["Si", 0.1232, 0.3746, 0.0472], ["Si", 0.3833, 0.1186, 0.0395], ["Si", 0.125, 0.8742, 0.0451], ["Si", 0.3644, 0.6151, 0.0401], ["Si", 0.6436, 0.3806, 0.0384], ["Si", 0.8891, 0.142, 0.0375], ["Si", 0.6184, 0.8615, 0.0358], ["Si", 0.8703, 0.6377, 0.049], ["Si", 0.0126, 0.3065, 0.9894], ["Si", 0.2553, 0.9785, 0.9992], ["Si", 0.9718, 0.7735, 0.0052], ["Si", 0.2553, 0.4637, 0.9993], ["Si", 0.4888, 0.2758, 0.0007], ["Si", 0.7779, 0.9834, 0.0044], ["Si", 0.4118, 0.7396, 0.9813], ["Si", 0.8089, 0.492, 0.0024], ["Si", 0.3899, 0.0669, 0.6284], ["O", 0.25, 0.6247, 0.8793], ["N", 0.1606, 0.6224, 0.5481], ["Si", 0.5958, 0.7704, 0.7487], ["Si", 0.0166, 0.3281, 0.5659], ["Si", 0.6811, 0.2366, 0.7425], ["N", 0.438, 0.1202, 0.744], ["Si", 0.8659, 0.5008, 0.8679], ["O", 0.7083, 0.2341, 0.4738], ["N", 0.8233, 0.2928, 0.7573], ["N", 0.0895, 0.2069, 0.5395], ["Si", 0.1795, 0.4769, 0.766], ["N", 0.2757, 0.932, 0.8766], ["Si", 0.3704, 0.7819, 0.5], ["O", 0.5667, 0.0541, 0.455], ["N", 0.8278, 0.9018, 0.679], ["O", 0.418, 0.6451, 0.9407], ["N", 0.6637, 0.7684, 0.6244], ["Si", 0.9776, 0.2525, 0.6541], ["Si", 0.6852, 0.9543, 0.8873], ["N", 0.7122, 0.9771, 0.6042], ["N", 0.161, 0.3828, 0.5911], ["N", 0.2849, 0.0092, 0.663], ["Si", 0.397, 0.0425, 0.8813], ["Si", 0.8298, 0.0448, 0.7028], ["N", 0.2747, 0.3452, 0.753], ["N", 0.958, 0.7351, 0.7383], ["Si", 0.0972, 0.7373, 0.77], ["N", 0.8948, 0.8968, 0.9809], ["N", 0.2368, 0.7127, 0.4737], ["Si", 0.5095, 0.0371, 0.7838], ["Si", 0.7283, 0.9649, 0.5514], ["N", 0.6562, 0.8742, 0.8443], ["Si", 0.1377, 0.2599, 0.7561], ["O", 0.0825, 0.1393, 0.8863], ["N", 0.0582, 0.3969, 0.7421], ["N", 0.0645, 0.996, 0.8207], ["O", 0.8959, 0.4372, 0.8214], ["Si", 0.599, 0.1479, 0.4924], ["N", 0.1021, 0.7397, 0.8249], ["N", 0.7628, 0.5433, 0.6295], ["O", 0.2534, 0.0803, 0.5124], ["Si", 0.478, 0.536, 0.5205], ["Si", 0.065, 0.005, 0.7668], ["N", 0.8682, 0.409, 0.448], ["N", 0.5012, 0.6858, 0.5067], ["N", 0.1905, 0.7906, 0.6207], ["N", 0.5283, 0.9983, 0.9104], ["Si", 0.54, 0.0464, 0.7051], ["Si", 0.8071, 0.3895, 0.6354], ["Si", 0.5441, 0.2265, 0.8258], ["O", 0.8164, 0.3761, 0.8947], ["O", 0.638, 0.6319, 0.4304], ["N", 0.8957, 0.3676, 0.6786], ["Si", 0.768, 0.2413, 0.8775], ["Si", 0.1238, 0.5983, 0.8529], ["N", 0.6459, 0.3436, 0.6283], ["N", 0.0322, 0.0142, 0.482], ["Si", 0.1721, 0.163, 0.9266], ["O", 0.8381, 0.5274, 0.7403], ["N", 0.0797, 0.925, 0.6737], ["O", 0.6364, 0.0666, 0.5317], ["N", 0.9267, 0.8115, 0.6042], ["N", 0.1422, 0.1145, 0.7354], ["N", 0.9378, 0.4196, 0.5365], ["Si", 0.8076, 0.6695, 0.7439], ["Si", 0.0327, 0.5533, 0.9427], ["N", 0.1135, 0.2768, 0.9533], ["Si", 0.6503, 0.6727, 0.5298], ["N", 0.5341, 0.2456, 0.9486], ["N", 0.1913, 0.5358, 0.9551], ["N", 0.0555, 0.2364, 0.8013], ["N", 0.3006, 0.1564, 0.5953], ["Si", 0.2114, 0.9033, 0.926], ["O", 0.3005, 0.3204, 0.4567], ["O", 0.3109, 0.7916, 0.6985], ["Si", 0.9309, 0.835, 0.9313], ["N", 0.779, 0.6247, 0.8627], ["N", 0.5955, 0.5385, 0.5576], ["Si", 0.6289, 0.4879, 0.6059], ["Si", 0.8902, 0.4933, 0.4967], ["Si", 0.6069, 0.1117, 0.9372], ["N", 0.3251, 0.1778, 0.9056], ["Si", 0.0594, 0.8757, 0.6119], ["N", 0.7176, 0.8176, 0.5289], ["O", 0.8646, 0.0016, 0.5368], ["N", 0.4608, 0.0909, 0.8326], ["N", 0.3904, 0.8669, 0.4513], ["Si", 0.3943, 0.303, 0.93], ["O", 0.6333, 0.1621, 0.7878], ["O", 0.1524, 0.4967, 0.8161], ["N", 0.9788, 0.6979, 0.9566], ["N", 0.3637, 0.3597, 0.9809], ["O", 0.4644, 0.692, 0.7502], ["Si", 0.2402, 0.4964, 0.566], ["N", 0.4919, 0.1414, 0.6596], ["O", 0.5518, 0.922, 0.6755], ["Si", 0.9561, 0.8685, 0.7081], ["Si", 0.5846, 0.9066, 0.6261], ["N", 0.5535, 0.3231, 0.7178], ["N", 0.9866, 0.7872, 0.509], ["N", 0.9162, 0.2964, 0.6072], ["O", 0.8081, 0.8757, 0.9062], ["Si", 0.9058, 0.4027, 0.7293], ["N", 0.7283, 0.1095, 0.9023], ["N", 0.559, 0.9247, 0.7525], ["O", 0.141, 0.8755, 0.7555], ["Si", 0.125, 0.1386, 0.4924], ["O", 0.5387, 0.5635, 0.6431], ["Si", 0.6741, 0.6496, 0.6579], ["O", 0.4785, 0.2269, 0.5046], ["Si", 0.9066, 0.2978, 0.8042], ["N", 0.1791, 0.0309, 0.9554], ["Si", 0.2477, 0.287, 0.6224], ["O", 0.9214, 0.1268, 0.6732], ["N", 0.095, 0.9738, 0.5701], ["O", 0.3509, 0.5609, 0.6911], ["N", 0.0141, 0.5416, 0.888], ["N", 0.3839, 0.3638, 0.6421], ["N", 0.3074, 0.8499, 0.9674], ["N", 0.5069, 0.4557, 0.4737], ["N", 0.6873, 0.6958, 0.708], ["O", 0.4594, 0.9547, 0.6034], ["N", 0.3244, 0.8223, 0.5467], ["N", 0.3257, 0.587, 0.601], ["Si", 0.7207, 0.738, 0.8362], ["Si", 0.9963, 0.938, 0.5274], ["Si", 0.1035, 0.6723, 0.5006], ["Si", 0.2304, 0.8632, 0.6651], ["N", 0.7115, 0.7199, 0.7827], ["Si", 0.2591, 0.7219, 0.5782], ["N", 0.8695, 0.1901, 0.8407], ["O", 0.6709, 0.0635, 0.98], ["N", 0.0687, 0.8618, 0.903], ["Si", 0.802, 0.8605, 0.6274], ["Si", 0.5253, 0.2922, 0.6619], ["Si", 0.8351, 0.7559, 0.4964], ["Si", 0.3862, 0.5234, 0.6441], ["Si", 0.4236, 0.2825, 0.751], ["N", 0.7799, 0.6088, 0.5038], ["O", 0.4702, 0.3257, 0.7983], ["Si", 0.4031, 0.348, 0.4912], ["N", 0.6921, 0.1128, 0.7101], ["O", 0.3759, 0.4294, 0.9024], ["N", 0.2045, 0.6287, 0.7513], ["Si", 0.3368, 0.6697, 0.7252], ["N", 0.1269, 0.1676, 0.4394], ["N", 0.9265, 0.9903, 0.7423], ["N", 0.9378, 0.4478, 0.9738], ["Si", 0.1272, 0.8818, 0.8527], ["Si", 0.0202, 0.1355, 0.8416], ["N", 0.1339, 0.2191, 0.6561], ["Si", 0.3114, 0.5571, 0.9195], ["O", 0.632, 0.2899, 0.8587], ["Si", 0.1955, 0.0974, 0.5602], ["Si", 0.1564, 0.0794, 0.6829], ["N", 0.0173, 0.57, 0.4713], ["N", 0.3529, 0.4429, 0.5311]]}, "structure_after_r2scan": {"lattice_angstrom": [[10.88, 0.0, 0.0], [0.0, 10.88, 0.0], [0.0, 0.0, 31.888]], "sites_fractional": [["Si", 0.0279, 0.0323, 0.4306], ["Si", 0.2337, 0.2461, 0.4185], ["Si", 0.9799, 0.4933, 0.4266], ["Si", 0.271, 0.7711, 0.4287], ["Si", 0.4781, 0.9652, 0.4278], ["Si", 0.7689, 0.2871, 0.4335], ["Si", 0.5321, 0.5203, 0.4282], ["Si", 0.7421, 0.735, 0.4271], ["Si", 0.1197, 0.3867, 0.3808], ["Si", 0.3761, 0.1173, 0.3841], ["Si", 0.1262, 0.8806, 0.3866], ["Si", 0.378, 0.625, 0.3859], ["Si", 0.6279, 0.3747, 0.3837], ["Si", 0.8713, 0.1319, 0.3894], ["Si", 0.6264, 0.8717, 0.3835], ["Si", 0.8756, 0.63, 0.3811], ["Si", 0.9963, 0.2497, 0.3425], ["Si", 0.2488, 0.9994, 0.3412], ["Si", 0.0044, 0.7546, 0.3418], ["Si", 0.2532, 0.5057, 0.3412], ["Si", 0.5008, 0.2474, 0.3424], ["Si", 0.751, 0.0041, 0.3436], ["Si", 0.5006, 0.7479, 0.3416], ["Si", 0.7508, 0.5003, 0.3409], ["Si", 0.125, 0.125, 0.2985], ["Si", 0.375, 0.375, 0.2985], ["Si", 0.125, 0.625, 0.2985], ["Si", 0.375, 0.875, 0.2985], ["Si", 0.625, 0.125, 0.2985], ["Si", 0.875, 0.375, 0.2985], ["Si", 0.625, 0.625, 0.2985], ["Si", 0.875, 0.875, 0.2985], ["Si", 0.0, 0.0, 0.2559], ["Si", 0.25, 0.25, 0.2559], ["Si", 0.0, 0.5, 0.2559], ["Si", 0.25, 0.75, 0.2559], ["Si", 0.5, 0.0, 0.2559], ["Si", 0.75, 0.25, 0.2559], ["Si", 0.5, 0.5, 0.2559], ["Si", 0.75, 0.75, 0.2559], ["Si", 0.125, 0.375, 0.2132], ["Si", 0.375, 0.125, 0.2132], ["Si", 0.125, 0.875, 0.2132], ["Si", 0.375, 0.625, 0.2132], ["Si", 0.625, 0.375, 0.2132], ["Si", 0.875, 0.125, 0.2132], ["Si", 0.625, 0.875, 0.2132], ["Si", 0.875, 0.625, 0.2132], ["Si", 0.0, 0.25, 0.1706], ["Si", 0.25, 0.0, 0.1706], ["Si", 0.0, 0.75, 0.1706], ["Si", 0.25, 0.5, 0.1706], ["Si", 0.5, 0.25, 0.1706], ["Si", 0.75, 0.0, 0.1706], ["Si", 0.5, 0.75, 0.1706], ["Si", 0.75, 0.5, 0.1706], ["Si", 0.125, 0.125, 0.1279], ["Si", 0.375, 0.375, 0.1279], ["Si", 0.125, 0.625, 0.1279], ["Si", 0.375, 0.875, 0.1279], ["Si", 0.625, 0.125, 0.1279], ["Si", 0.875, 0.375, 0.1279], ["Si", 0.625, 0.625, 0.1279], ["Si", 0.875, 0.875, 0.1279], ["Si", 0.9987, 0.0068, 0.0844], ["Si", 0.255, 0.2403, 0.085], ["Si", 0.0006, 0.4999, 0.0878], ["Si", 0.2509, 0.7453, 0.0856], ["Si", 0.5065, 0.9912, 0.0834], ["Si", 0.7562, 0.2466, 0.084], ["Si", 0.5063, 0.5022, 0.0825], ["Si", 0.7365, 0.7563, 0.0875], ["Si", 0.1201, 0.3682, 0.0481], ["Si", 0.3803, 0.1128, 0.04], ["Si", 0.1218, 0.8703, 0.0457], ["Si", 0.3598, 0.6095, 0.0407], ["Si", 0.6382, 0.3755, 0.0395], ["Si", 0.886, 0.1378, 0.0374], ["Si", 0.6165, 0.8565, 0.0371], ["Si", 0.8698, 0.6343, 0.0509], ["Si", 0.0082, 0.2948, 0.9917], ["Si", 0.2505, 0.9726, 0.9996], ["Si", 0.9687, 0.7678, 0.0065], ["Si", 0.2506, 0.4577, 0.0007], ["Si", 0.484, 0.2692, 0.0017], ["Si", 0.772, 0.9786, 0.0066], ["Si", 0.403, 0.7299, 0.9817], ["Si", 0.8081, 0.4842, 0.0057], ["Si", 0.382, 0.0571, 0.6297], ["O", 0.2403, 0.6142, 0.88], ["N", 0.1541, 0.6143, 0.5495], ["Si", 0.5868, 0.7589, 0.7497], ["Si", 0.0101, 0.3185, 0.5668], ["Si", 0.6727, 0.2266, 0.7432], ["N", 0.4297, 0.1103, 0.7452], ["Si", 0.8569, 0.489, 0.8694], ["O", 0.7014, 0.2297, 0.4747], ["N", 0.8141, 0.2832, 0.7589], ["N", 0.084, 0.1979, 0.5407], ["Si", 0.1708, 0.466, 0.7668], ["N", 0.2669, 0.9222, 0.878], ["Si", 0.3635, 0.7745, 0.5019], ["O", 0.5656, 0.0411, 0.459], ["N", 0.8194, 0.8909, 0.6804], ["O", 0.4091, 0.6356, 0.9413], ["N", 0.6549, 0.7592, 0.626], ["Si", 0.9694, 0.2413, 0.6553], ["Si", 0.6752, 0.9432, 0.8889], ["N", 0.7048, 0.9684, 0.606], ["N", 0.1529, 0.3741, 0.5922], ["N", 0.2772, 0.9997, 0.6645], ["Si", 0.3897, 0.0323, 0.8826], ["Si", 0.8211, 0.0337, 0.704], ["N", 0.2658, 0.3343, 0.7544], ["N", 0.9492, 0.7247, 0.7396], ["Si", 0.0878, 0.7264, 0.7709], ["N", 0.8884, 0.8893, 0.9831], ["N", 0.2297, 0.7079, 0.4754], ["Si", 0.4985, 0.0256, 0.7845], ["Si", 0.7217, 0.9601, 0.5531], ["N", 0.6468, 0.8591, 0.8472], ["Si", 0.129, 0.2487, 0.7572], ["O", 0.0722, 0.131, 0.8879], ["N", 0.0487, 0.3854, 0.7437], ["N", 0.0557, 0.9859, 0.8222], ["O", 0.8874, 0.4256, 0.8234], ["Si", 0.594, 0.1426, 0.4943], ["N", 0.0918, 0.7284, 0.8263], ["N", 0.7547, 0.5327, 0.6311], ["O", 0.2467, 0.0696, 0.5137], ["Si", 0.4718, 0.5292, 0.5222], ["Si", 0.0562, 0.9943, 0.768], ["N", 0.8635, 0.4036, 0.4492], ["N", 0.494, 0.6795, 0.5091], ["N", 0.1829, 0.7803, 0.6223], ["N", 0.5202, 0.9882, 0.9124], ["Si", 0.5313, 0.0366, 0.7059], ["Si", 0.8001, 0.379, 0.636], ["Si", 0.5365, 0.2158, 0.8262], ["O", 0.8069, 0.3652, 0.8968], ["O", 0.6341, 0.6285, 0.4324], ["N", 0.8845, 0.3553, 0.6799], ["Si", 0.7589, 0.2304, 0.8787], ["Si", 0.1142, 0.5872, 0.8535], ["N", 0.6377, 0.3339, 0.6291], ["N", 0.0239, 0.0066, 0.4833], ["Si", 0.1641, 0.1544, 0.9273], ["O", 0.8298, 0.5168, 0.742], ["N", 0.0722, 0.914, 0.6752], ["O", 0.6335, 0.0677, 0.5348], ["N", 0.9198, 0.801, 0.6065], ["N", 0.1337, 0.1034, 0.7368], ["N", 0.9291, 0.4098, 0.5378], ["Si", 0.7988, 0.6588, 0.7446], ["Si", 0.027, 0.5458, 0.944], ["N", 0.1106, 0.2681, 0.9556], ["Si", 0.6439, 0.6675, 0.5315], ["N", 0.5264, 0.2362, 0.9499], ["N", 0.1848, 0.5286, 0.9566], ["N", 0.0467, 0.2251, 0.8026], ["N", 0.2929, 0.147, 0.5969], ["Si", 0.2017, 0.8948, 0.9269], ["O", 0.2909, 0.3169, 0.4589], ["O", 0.3028, 0.782, 0.7001], ["Si", 0.9223, 0.8274, 0.933], ["N", 0.7702, 0.6138, 0.8648], ["N", 0.5891, 0.5334, 0.5592], ["Si", 0.6206, 0.4782, 0.607], ["Si", 0.8839, 0.488, 0.4984], ["Si", 0.5993, 0.102, 0.9387], ["N", 0.3175, 0.1673, 0.9076], ["Si", 0.0522, 0.8658, 0.6134], ["N", 0.7111, 0.8126, 0.5304], ["O", 0.8593, 0.9947, 0.5396], ["N", 0.4542, 0.0796, 0.834], ["N", 0.3849, 0.8616, 0.4529], ["Si", 0.3862, 0.2935, 0.9315], ["O", 0.626, 0.1523, 0.7889], ["O", 0.1419, 0.4847, 0.8171], ["N", 0.9718, 0.6899, 0.9584], ["N", 0.3592, 0.3533, 0.9828], ["O", 0.4555, 0.6803, 0.7519], ["Si", 0.2331, 0.4876, 0.5672], ["N", 0.4841, 0.1316, 0.6609], ["O", 0.5435, 0.9115, 0.6769], ["Si", 0.948, 0.858, 0.7091], ["Si", 0.577, 0.8978, 0.6273], ["N", 0.5451, 0.3117, 0.7187], ["N", 0.9799, 0.7799, 0.5116], ["N", 0.9105, 0.2876, 0.6084], ["O", 0.7967, 0.8667, 0.9096], ["Si", 0.8965, 0.3922, 0.7303], ["N", 0.72, 0.0988, 0.9038], ["N", 0.549, 0.9126, 0.7543], ["O", 0.1331, 0.8647, 0.7576], ["Si", 0.1193, 0.1293, 0.4937], ["O", 0.5304, 0.5534, 0.6444], ["Si", 0.6662, 0.6397, 0.6587], ["O", 0.4717, 0.2205, 0.5047], ["Si", 0.8981, 0.2869, 0.8052], ["N", 0.1704, 0.0224, 0.9566], ["Si", 0.2392, 0.2778, 0.6235], ["O", 0.914, 0.1161, 0.6749], ["N", 0.0884, 0.9649, 0.572], ["O", 0.3432, 0.55, 0.6925], ["N", 0.0054, 0.5312, 0.8897], ["N", 0.3755, 0.3538, 0.6434], ["N", 0.2994, 0.8418, 0.9689], ["N", 0.5003, 0.451, 0.4749], ["N", 0.6782, 0.6841, 0.7092], ["O", 0.4507, 0.9438, 0.6051], ["N", 0.3178, 0.8143, 0.5488], ["N", 0.3168, 0.5774, 0.6028], ["Si", 0.7119, 0.7252, 0.8371], ["Si", 0.9897, 0.931, 0.5291], ["Si", 0.0969, 0.6664, 0.5023], ["Si", 0.2231, 0.8536, 0.6664], ["N", 0.7033, 0.7083, 0.7838], ["Si", 0.2519, 0.7126, 0.5798], ["N", 0.8611, 0.1802, 0.8423], ["O", 0.6649, 0.0588, 0.9819], ["N", 0.059, 0.8531, 0.9043], ["Si", 0.7944, 0.851, 0.6286], ["Si", 0.5172, 0.2823, 0.6626], ["Si", 0.829, 0.7509, 0.4978], ["Si", 0.3779, 0.5126, 0.6455], ["Si", 0.4156, 0.2725, 0.7517], ["N", 0.7755, 0.6041, 0.5069], ["O", 0.4617, 0.3151, 0.7993], ["Si", 0.3969, 0.3429, 0.4922], ["N", 0.6836, 0.1017, 0.7116], ["O", 0.3659, 0.4192, 0.904], ["N", 0.1967, 0.6183, 0.7529], ["Si", 0.3283, 0.6591, 0.7264], ["N", 0.1228, 0.1594, 0.4408], ["N", 0.9178, 0.979, 0.7437], ["N", 0.9338, 0.4391, 0.9771], ["Si", 0.1179, 0.8707, 0.8536], ["Si", 0.0114, 0.1254, 0.8427], ["N", 0.1259, 0.2098, 0.6577], ["Si", 0.3025, 0.5479, 0.9199], ["O", 0.6231, 0.2784, 0.8599], ["Si", 0.1893, 0.0873, 0.5616], ["Si", 0.1477, 0.069, 0.684], ["N", 0.0115, 0.5635, 0.4733], ["N", 0.3479, 0.435, 0.533]]}, "definitions": "The barrier for holes is the channel's valence edge less the insulator's, and that for electrons is the insulator's conduction edge less the channel's. By our own rule, the glass's valence edge passes over one filled level for every 20 anions, which in oxides usually puts it 0.2 to 0.7 eV under the highest, and with nitrogen can put it further. Its conduction edge passes over up to as many empty levels that are spread over fewer than ten atoms.", "notes_on_the_results": {"why_null": "Most of this design's stacks have no gap, so charge can cross their interfaces and pin the line-up. The mean barriers are left null, as are those of each stack with no gap."}, "run_times": ["r²SCAN and HSE06 on the channel's crystal in our DFT code (8 atoms): 26 s on 16 vCPUs (Intel Xeon).", "melt, quench and vibrations of the glass with PET-MAD, 6 runs (129 atoms): 2,822 to 3,154 s each on 4 vCPUs (AMD EPYC).", "r²SCAN relaxation of the glass in our DFT code, 5 runs (129 atoms): 83 to 142 s each on 16 vCPUs (AMD EPYC, Intel Xeon).", "levels of the glass in our DFT code, once with HSE06 and twice with dielectric-dependent PBE0, 5 runs (129 atoms): 141 to 441 s each on 16 vCPUs (AMD EPYC, Intel Xeon).", "r²SCAN relaxation of the glass in our DFT code, with no result: 363 s on 16 vCPUs (Intel Xeon).", "melt and quench of the insulator on the channel with PET-MAD, 10 runs (246 atoms): 837 to 1,538 s each on 16 vCPUs (AMD EPYC, Intel Xeon).", "r²SCAN relaxation of the stack in our DFT code, 10 runs (246 atoms): 117 to 325 s each on 16 vCPUs (AMD EPYC, Intel Xeon)."]}